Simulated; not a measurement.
{"formula": "CrSi2", "space_group": "P6_222", "property": "relaxed structure and ground state", "method": {"name": "vdW-DF-cx", "program": "VASP 6.6.1", "in_general": "The crystal is relaxed with density functional theory in VASP, a plane-wave PAW code, using vdW-DF-cx, a nonlocal van der Waals functional, with spin. DFT starts from a learned potential's guess (PET-MAD or PET-OMat) where that lies near the starting structure, and from the starting structure too where the guess goes far. A few collinear magnetic orders are tried wherever a moment survives, and the relaxation keeps the starting symmetry unless such an order lowers it. All this is at 0 K, for perfectly ordered crystals, without zero-point energy, spin–orbit coupling or a Hubbard U. VASP gives the energies, forces and stresses, and our own optimiser moves the atoms and the cell, with the stress corrected for the finite cutoff."}, "structure": {"cell": {"a": 4.384, "c": 6.337}, "sites": [["Cr", "3c", 0.5, 0, 0], ["Si", "6i", 0.1664, 0.3328, 0]], "relaxed_in": "vdW-DF-cx", "starting_structure": "a measured one from the Crystallography Open Database", "before_relaxation": {"space_group": "P6_222", "cell": {"a": 4.422, "c": 6.351}, "sites": [["Cr", "3c", 0.5, 0, 0], ["Si", "6i", 0.1667, 0.3334, 0]]}}, "values": {"volume_Å3_per_atom": 11.72, "density_g_per_cm3": 5.11, "formation_energy_eV_per_atom": -0.4, "band_gap_eV": 0.35, "least_direct_gap_eV": 0.54, "magnetic_order": "none"}, "measured": ["Measured at an unlisted temperature: a = 4.422 Å and c = 6.351 Å (Arkiv foer Kemi, Mineralogi och Geologi, A 11, 1, 1934; COD 1010033). Cells that old were often given in kX units, and so may be 0.2% too short. The relaxed volume is 1.9% smaller. In the measured cell, the relaxed fractional coordinates put every atom within 0.01 Å of its measured place."], "notes_on_the_results": {"notes": ["Relaxed CrSi₂: space group P6_222, 9 atoms in the primitive cell, 11.72 Å³ per atom, 5.11 g/cm³", "Neighbours: Cr has 10 Si (4 at 2.46 and 6 at 2.53 Å) and 4 Cr at 3.04 Å. Si has 5 Si (2 at 2.46 and 3 at 2.53 Å) and 5 Cr (2 at 2.46 and 3 at 2.53 Å).", "Formation energy: −0.400 eV per atom, from antiferromagnetic bcc Cr (space group Im-3m) and Si (space group Fd-3m).", "Magnetism: no moments survive from a start with parallel spins.", "Band gap (vdW-DF-cx): 0.35 eV, indirect, from L to M. The least direct gap is 0.54 eV, at L."]}, "run_times": {"this_calculation": ["VASP, vdW-DF-cx single point, 3 runs (9 atoms): from 27 s (75 k-points, spin-polarised, light settings) to 52 s (288 k-points) on 16 vCPUs, summing to 1.9 min.", "The learned potential PET-OMat, finite-difference Hessian to precondition DFT's relaxation (9 atoms): 13 s on 4 vCPUs (Intel Xeon).", "VASP, vdW-DF-cx relaxation (9 atoms, 108 k-points, 3 steps): 73 s on 16 vCPUs (Intel Xeon).", "VASP, vdW-DF-cx single point with band energies (9 atoms, 245 k-points, bands at 131 k-points): 74 s on 16 vCPUs (Intel Xeon).", "Together these used 71 vCPU-minutes."]}}